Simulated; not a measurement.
{"formula": "La4Pt2Cu5", "space_group": "P2/m", "property": "optical response and colour of a metal", "method": {"name": "r²SCAN", "program": "dft", "known_error": "In our tests on 21 metals, its reflectance near 633 nm missed the measured one by 4 percentage points in the median, but by 19 to 28 in copper, TiN and AuAl₂, and in an earlier test by 38 in VN."}, "notes": ["The spectrum is that of independent particles, without local fields or spin–orbit coupling. The free electrons' damping isn't calculated, but taken as 0.1 eV. The transitions between bands are smeared by 0.1 eV, and their lifetimes, which would smooth peaks and dips, are left out.", "A reflectance is a flat surface's at normal incidence, and the colour is that of its mirror reflection in daylight. They and ε are means over polarisations. The film is free-standing and has that mean ε, and the sunlight is AM1.5G. The sphere is far smaller than the wavelength, and a value for a range is a mean over photon energy.", "r²SCAN puts the filled d bands of Cu too high, so any transitions from them begin too low, in a true metal by some tenths of an eV. r²SCAN misplaces the f levels of La, so the transitions from or to them are unreliable.", "The lowest plasmon is taken as the first energy at which ε₁ rises through zero with an ε₂ under 2, or under 5 if that zero is sharp. The strongest peak of energy loss can lie far higher. Over 8 eV ε₁ often grazes zero, so the plasmon can be many eV wide, and another zero could have counted. Its energy hasn't been tested against measurement."], "values": {"unscreened_plasma_energy_of_free_electrons_eV": 3.21, "least_unscreened_plasma_energy_over_polarisations_eV": 2.85, "polarisation_of_plasmon_and_onset": "in the direction in which the crystal conducts best", "lowest_plasmon_eV": 11.4, "interband_onset_eV": null, "reflectance_percent": {"450 nm": 46, "550 nm": 48, "633 nm": 53, "650 nm": 54}, "permittivity_at_633_nm": {"ε1": -3.8, "ε2": 13}, "interband_ε2": {"0.5 eV": 80, "0.75 eV": 49, "1 eV": 34, "1.25 eV": 28, "1.5 eV": 21, "2 eV": 13, "3 eV": 12, "5 eV": 6.3}, "plasmonic_quality_−ε1/ε2_at_633_nm": 0.28, "colour_CIELAB": {"L*": 75, "a*": 2, "b*": 2, "C*": 3}, "sunlight_absorbed_by_an_opaque_piece_percent": 42, "daylight_through_a_10_nm_film_percent": 33, "width_of_hyperbolic_range_eV": 0.0, "absorption_of_a_small_sphere_in_water_um2_per_um3": {"400 to 700 nm": 19, "700 to 1350 nm": 6.2}, "mean_interband_ε2_from_800_to_2500_nm": 39}, "structure": {"cell": {"a": 7.139, "b": 4.01, "c": 8.629, "beta": 86.62}, "sites": [["La", "2m", 0.2506, 0, 0.6304], ["La", "2m", 0.2626, 0, 0.1473], ["Pt", "2n", 0.4354, 0.5, 0.3529], ["Cu", "1b", 0, 0.5, 0], ["Cu", "2n", 0.0794, 0.5, 0.3757], ["Cu", "2n", 0.3619, 0.5, 0.9014]], "relaxed_in": "r²SCAN", "starting_structure": "a guess, made by putting other elements into a known structure and scaling its cell"}, "ground_state": {"method": "r²SCAN", "program": "dft", "energy_above_hull_meV_per_atom": 135, "magnetic_order": "none"}, "notes_on_the_results": {"notes": ["The free electrons' plasma energy is 3.21 eV (3.4 at 6° from a, 3.3 along b and 2.9 nearly perpendicular to the ab plane). The plasmon is given for light polarised in the direction in which the crystal conducts best. With the transitions between bands, the lowest plasmon lies at 11.40 eV, where that polarisation's ε₁ rises through zero and ε₂, with the free electrons' part, is 0.86.", "For light polarised in the direction in which the crystal conducts best, the ε₂ of the transitions between bands is already over 1 at 0.3 eV, the lowest energy that is looked at, so no onset is given. A clear window, in which it stays under 1 just above the plasmon, is looked for only where the plasmon lies under 5 eV.", "At 633 nm, by axis, ε is −6.9 + 15i along c, −4.6 + 14i perpendicular to the bc plane and 0.19 + 10i along b. Depending on the polarisation, the reflectance runs from 43 to 60%, a contrast of 17 points.", "The absorption of a small sphere of it in water has no strong, clear peak between 0.5 and 5 eV, but rises to 81 μm² per μm³ by 5 eV. The sphere's plasmon needs ε₁ near −3.5 and a small ε₂.", "From 1.95 eV to 3.62 eV, ε₁ is negative for one polarisation and positive for another. But to count as hyperbolic it has to be larger in size than ε₂ in both, and no such range is 0.05 eV wide. Within that stretch it comes nearest at 2.44 eV, where ε is −4.0 + 13i at 7° from c and 4.1 + 9.6i along b."]}, "run_times": {"this_property": ["r²SCAN single point with independent-particle optics (11 atoms, 240 k-points, 120-point k-mesh for the optics, 218 bands, k·p interpolation between the k-points): 69 s on 16 vCPUs (AMD EPYC)."]}}